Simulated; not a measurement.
{"formula": "Y5CuSe4", "space_group": "C2/m", "property": "electric field gradients and quadrupole couplings", "method": {"name": "r²SCAN", "program": "dft", "known_error": "In our tests on 74 crystals, 83 quadrupole couplings of various elements lay typically 10% from the measured ones, and within 25% four times in five, though small ones can be far off."}, "notes": ["The gradients are for atoms at rest. Vzz is the tensor's principal value of largest size. A coupling is the size of eQVzz/h, for the isotope's tabulated quadrupole moment Q (Stone, IAEA, INDC(NDS)-0833, 2021). A site's number counts its element's sites in the structure's order."], "caution": "Some of these results are doubtful; see the notes after them.", "values": {"sites": {"Y1": {"Vzz_1e21_V_per_m2": 0.6, "asymmetry": 0.53}, "Y2": {"Vzz_1e21_V_per_m2": -4.7, "asymmetry": 0.22}, "Y3": {"Vzz_1e21_V_per_m2": 4.8, "asymmetry": 0.17}, "Cu": {"Vzz_1e21_V_per_m2": 2.78, "asymmetry": 0.72, "Vzz_axis": "along b", "isotope": "63Cu", "quadrupole_coupling_size_MHz": 14.8, "highest_NQR_line_MHz": 8.02}, "Se1": {"Vzz_1e21_V_per_m2": -0.68, "asymmetry": 0.79}, "Se2": {"Vzz_1e21_V_per_m2": 1.02, "asymmetry": 0.88}}}, "structure": {"cell": {"a": 13.726, "b": 4, "c": 10.107, "beta": 120.14}, "sites": [["Y", "2a", 0, 0, 0], ["Y", "4i", 0.1907, 0, 0.7849], ["Y", "4i", 0.4068, 0, 0.5947], ["Cu", "2c", 0, 0, 0.5], ["Se", "4i", 0.1955, 0, 0.2993], ["Se", "4i", 0.3943, 0, 0.0892]], "relaxed_in": "r²SCAN", "starting_structure": "a calculated one from the Alexandria database"}, "ground_state": {"method": "r²SCAN", "program": "dft", "energy_above_hull_meV_per_atom": 18, "magnetic_order": "none"}, "notes_on_the_results": {"notes": ["By Löwdin's projections, Cu's d orbitals hold 9.65 electrons, and dxy + dx²−y² − (dxz + dyz)/2 − dz² is −0.01, with z along the axis of Vzz. These counts move charge from anions to cations, so they compare only between sites with like neighbours, and to about 0.03 electron. A positive imbalance makes Vzz more positive, but uneven p orbitals, which aren't counted, often outweigh it.", "At Y1, Y2, Y3, Se1 and Se2, a coarser mesh of k-points may change the gradient by up to a quarter, or by 0.04 × 10²¹ V/m² where it is small.", "Where the asymmetry is near 1, Vzz's sign and axis say little."]}, "run_times": {"this_property": ["r²SCAN single point with electric field gradients, 2 runs (10 atoms): 30 s (800 k-points) and 58 s (1,701 k-points) on 16 vCPUs (AMD EPYC).", "r²SCAN single point (10 atoms, 400 k-points): 23 s on 16 vCPUs (AMD EPYC).", "Together these used 30 vCPU-minutes."]}}